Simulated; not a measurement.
{"fragment": "CoCl", "formula": "CoCl", "covered_by": "H*, 6 in the cell, or 6.6 a nm²", "face": "CoAl(110)", "about": "Part of a network of reactions for the thermal atomic layer deposition of CoAl on itself. The slab was cut from the crystal at rev-vdW-DF2's lattice (a = 2.839 Å), and is 6.2 Å thick, with its lowest 50% of atoms held and Al and Co outermost. It's the face that NiAl and RhAl have lowest in rev-vdW-DF2, and its surface energy is 5% above that of CoAl's own lowest, (210), at the middle of the film's range of chemical potentials. In rev-vdW-DF2's tests of this slab with Cl, CO and an adatom, a finer k-mesh than the energies' moved an energy of adsorption by up to 0.02 eV (0.8%), a wider cell (where the site was the same) by 0.006 eV (0.3%), and more held layers by 0.04 eV (1.9%), where the percentages are of those energies' mean size. The clean slab has no moment in rev-vdW-DF2, but r²SCAN+rVV10 has a magnetic state that is 41 meV an atom lower, which isn't used.", "method": "Plane-wave PAW DFT in our DFT code. rev-vdW-DF2 made the structures and vibrations, from starts that learned potentials proposed, and r²SCAN+rVV10, optB88-vdW and RPBE are single points on those structures. optB88-vdW is close kin to rev-vdW-DF2, so their agreement shows little. RPBE has no dispersion, so it binds large fragments too weakly, to the slab and to each other. A star marks what is adsorbed. Energies are electronic, with no zero-point energy unless they say so. PET-MAD ran with D3 dispersion. The slab is Al32Co32, with its lowest 32 atoms held, in a cell of 0.91 nm² by 22.5 Å, with a dipole correction. Its k-mesh is 2×2 shifted for structures and 3×3 shifted for energies, which are extrapolated from a Gaussian smearing of 0.2 eV. Each energy had a search for lower electronic states. rev-vdW-DF2's also tested for a magnet, and the other methods have spin only where it found one. In a bond or a structure the slab's atoms are marked (s) and the layer's (l), and z is from the slab's highest atom under the layer alone. Atoms count as bonded within 1.22 times the sum of their covalent radii plus 0.1 Å, and hollows of different stacking aren't told apart. Wavenumbers are with the slab held still, so by the reduced mass the stretch of a bond to one of its atoms is too low, by up to about half where that atom is much the lighter. The layer is held still too, so the stretch of a heavy atom's bond to one of its light atoms can be several times too low. The layer's copies are spectators, and whatever the equation names is added to them. Every structure has that same count, which stay whole on the slab but are arranged anew, and its energy is taken against the layer alone, as its own search arranged it, which needn't be the lowest way. What is added can squeeze the spectators into the rest of a small cell, which can cost more than on a wide face at this coverage. Only a metal atom that is added, bare or in a complex, may bond to spectators, and not if one of its ligands is their like. Any other bond to one counts as another species, and so as another step. Whether such a layer would form, or last at a process's temperature, isn't tested here.", "the_layer_alone_in_rev-vdW-DF2": {"copies_by_their_bonds": {"H to 2 Co": 6}}, "known_errors": ["Against 9 binding energies of H, O and small molecules on Ru, Rh and Ir, derived from measurements, the mean absolute error was 0.33 eV (29% of the mean size) in rev-vdW-DF2, 0.49 (43%) in r²SCAN+rVV10, 0.33 (29%) in optB88-vdW and 0.29 (25%) in RPBE. In rev-vdW-DF2, all of them were too strong. RPBE's error is mostly that of NH₃ and two alkanes, which it binds too weakly or not at all. In rev-vdW-DF2, 7 differences between them of over 0.2 eV (0.61 on average) were 25% off, and 100% had the right sign. So rev-vdW-DF2 missed our pass mark (0.2 eV and 25%, with differences under 50% off and 85% right in sign). Trends between faces are barely tested. No measured case had a halogen, a precursor or a large ligand, or was on Mo or a compound.", "In all 26 whole reactions that were checked against tabulated enthalpies (of metal halides, carbonyls and RuO₄), all four methods put the way from the gaseous precursor to the film too far uphill, by a mean 1.6 to 1.9 eV a molecule (47% to 57% of the mean size). Their spread doesn't show this error, and how it's shared among the steps is unknown.", "That check is of clean faces. Among spectators only two values were checked, water's binding among O on Ru and CO's barrier to burning among O on Rh (with 0.44 of a layer, against the measured 0.5), and the mean absolute error was 0.18 eV (20% of the mean size) in rev-vdW-DF2, 0.33 (37%) in r²SCAN+rVV10, 0.18 (21%) in optB88-vdW and 0.27 (30%) in RPBE. These are too few for a pass.", "A lower arrangement may exist. A fragment that is no step's reactant has seldom had such a start.", "Of 161 random states and tops on covered faces, a search twice as long from another seed found one lower by over 0.1 eV for 29 (18%), by 1.12 eV at most, and only a higher one for 25. It found one for 1 of the 2 that had none.", "In 14 random cases with no spin in the narrower cells, VASP's r²SCAN+rVV10 gave the saddles' heights over their two ends within 0.008 eV of this program's on average (1.0% of their mean size), and 0.04 eV at worst."], "search": "The learned potential PET-MAD relaxed 72 starts, and then 32 changes to the lowest. Another learned potential relaxed the lowest again. DFT relaxed 5 of the proposed structures.", "reaction": "Co(solid) + HCl(g) → CoCl* + 0.5 H2(g)", "its_energy_eV": {"covered": {"rev-vdW-DF2": -0.42, "optB88-vdW": -0.53, "RPBE": -0.51, "range": "0.11 eV, 23% of their mean size (0.11 eV without RPBE)", "signs": "agree"}, "clean": {"rev-vdW-DF2": -0.55, "optB88-vdW": -0.66, "RPBE": -0.61}}, "rise_from_the_clean_face_eV": {"rev-vdW-DF2": 0.13, "optB88-vdW": 0.13, "RPBE": 0.1, "signs": "agree"}, "in_rev-vdW-DF2": {"bonded": "Co to 2 Al and 2 Co", "bonded_on_the_clean_face": "Co to 2 Al and 2 Co", "bonds_to_the_slab_Å": {"Co1–Co(s)": [2.25, 2.29], "Co1–Al(s)": [2.58, 2.59]}, "own_bonds_Å": {"Co1–Cl2": 2.09}, "bader_charge_e": -0.48, "bader_charges_e": {"Co1": 0.03, "Cl2": -0.51}, "work_function_eV": {"the_layer_alone": 4.85, "with_it": 5.64}, "moment_of_the_cell_μB": 4.06, "wavenumbers_cm-1": "22 34 115 156 165 430", "to_the_nearest_spectators_Å": ["Co1–H(l) 3.05", "Co1–H(l) 4.02", "Co1–H(l) 4.02"], "structure_Å": "Co1 0.00 0.00 1.64; Cl2 0.04 0.01 3.73; Al(s) 1.61 -1.19 0.00; Al(s) -1.66 1.13 0.01; Co(s) -0.87 -1.23 -0.09; Co(s) 0.80 1.13 -0.14; H(l) -1.71 -2.39 0.85; H(l) -3.24 2.25 0.84; H(l) 3.20 -2.30 0.84"}, "notes": ["The solid metal has r²SCAN+rVV10's own change with spin, which is larger than rev-vdW-DF2's. So no energy against it is given in that method where the surface takes rev-vdW-DF2's."], "doubts": ["Some of these results are doubtful; see the notes after them."], "notes_on_the_results": {"doubts": ["CoCl* has a moment, but r²SCAN+rVV10 would make the whole slab a magnet. So that method ran without spin, and its energy includes rev-vdW-DF2's change with spin, of -0.67 eV.", "CoCl* on the clean face has a moment, but r²SCAN+rVV10 would make the whole slab a magnet. So that method ran without spin, and its energy includes rev-vdW-DF2's change with spin, of -0.49 eV.", "CoCl* on the clean face had the program's warning on its electronic state: lower energy magnetic state."]}, "run_times": ["a search for a fragment's layers with the learned potential PET-MAD (85 atoms): 1,610 s on 16 vCPUs (AMD EPYC).", "anneals by molecular dynamics, and relaxations with a learned potential, and not DFT (70 atoms): 85 s on one shared H100.", "relaxations with a learned potential, and not DFT, 2 runs (70 to 72 atoms): 1 to 2 s each on one shared H100.", "rev-vdW-DF2 relaxation of a slab in our DFT code, 10 runs (70 to 72 atoms): 39 to 267 s each on 16 vCPUs (AMD EPYC, Intel Xeon).", "rev-vdW-DF2 single point on a slab in our DFT code, with a search for lower electronic states, 4 runs (70 to 72 atoms): 21 to 579 s each on 16 vCPUs (AMD EPYC, Intel Xeon).", "a search for a fragment's poses with the learned potential PET-MAD (66 atoms): 96 s on 16 vCPUs (AMD EPYC).", "a search for a fragment's poses among spectators with the learned potential PET-MAD (72 atoms): 149 s on 16 vCPUs (AMD EPYC).", "r²SCAN+rVV10 single point on a slab in our DFT code, with a search for lower electronic states, 2 runs (70 to 72 atoms): 81 to 95 s each on 16 vCPUs (AMD EPYC).", "optB88-vdW single point on a slab in our DFT code, with a search for lower electronic states, 2 runs (70 to 72 atoms): 32 to 488 s each on 16 vCPUs (AMD EPYC, Intel Xeon).", "RPBE single point on a slab in our DFT code, with a search for lower electronic states, 2 runs (70 to 72 atoms): 33 to 444 s each on 16 vCPUs (AMD EPYC, Intel Xeon).", "rev-vdW-DF2 force constants of an adsorbate by finite differences in our DFT code (72 atoms): 175 s on 16 vCPUs (AMD EPYC)."]}